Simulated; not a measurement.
{"series": "A free film of polar orthorhombic (Pca2₁) HfO2 with (111) faces, 8 layers of cations thick, at its crystal's own lattice, with both faces ended alike", "what_changes": "the ending", "about": "These values are gathered from the members' own records, and the series may have further members that aren't given here. A pair of members is compared in the methods that have both. The methods disagree on it if two put it in opposite orders, each by more than any stated margin, and it's otherwise too close to tell if one is within that margin. Signs are counted likewise. A percentage is null where the mean size is within the margin. Agreement between methods doesn't show that they're right.", "quantities": [{"quantity": "the film's gap, in eV", "methods_and_checks": [{"for": ["bare"], "about": "Single points, in VASP unless another code is named, on r²SCAN+rVV10 structures that the learned potential PET-MAD searched, at 0 K with static nuclei. One-shot HSE06 is HSE06's energy and levels on r²SCAN+rVV10's orbitals, without self-consistency. The crystals' ionisation energies in HSE06, one-shot or self-consistent, against 9 from photoemission on oxides and GaN: 7% off on average (our mark is 10%), and 3 are too large in size; the changes between them are 71% off (mark 50%), and 24 of 27 go the right way. This missed our marks. A search with twice the effort, from another seed, found a lower form, by over 0.02 J/m², in 0 of 40 bare films that keep their phase. The largest gain was 0.00 J/m², or 0% of their mean surface energy. The records give the forms so found, but a film with no such start may have missed as much. One-shot gaps are wider than self-consistent ones by 10% in TiO2, 32% in CeO2, and within 5% of them in our other compounds that had both."}, {"for": ["4 × (H2O taken up) on each face"], "about": "Single points, in VASP unless another code is named, on r²SCAN+rVV10 structures that the learned potential PET-MAD searched, at 0 K with static nuclei. One-shot HSE06 is HSE06's energy and levels on r²SCAN+rVV10's orbitals, without self-consistency. The crystals' ionisation energies in HSE06, one-shot or self-consistent, against 9 from photoemission on oxides and GaN: 7% off on average (our mark is 10%), and 3 are too large in size; the changes between them are 71% off (mark 50%), and 24 of 27 go the right way. This missed our marks. A search with twice the effort, from another seed, found a lower form, by over 0.02 J/m², in 3 of 34 films with an ending or moved ions that keep their phase. The largest gain was 0.09 J/m², or 8% of their mean surface energy. The records give the forms so found, but a film with no such start may have missed as much. With hydrogen on the faces, the levels depend on which of several nearly tied arrangements is lowest. In 33 of our first 94 watered films with several forms, those within 0.1 eV of each other differed by over 0.5 eV in the vacuum's step, and by up to 1.9 eV, or 30% of an ionisation energy. One-shot gaps are wider than self-consistent ones by 10% in TiO2, 32% in CeO2, and within 5% of them in our other compounds that had both."}, {"for": ["4 × (O replaced by 2 F) on each face"], "about": "Single points, in VASP unless another code is named, on r²SCAN+rVV10 structures that the learned potential PET-MAD searched, at 0 K with static nuclei. One-shot HSE06 is HSE06's energy and levels on r²SCAN+rVV10's orbitals, without self-consistency. The crystals' ionisation energies in HSE06, one-shot or self-consistent, against 9 from photoemission on oxides and GaN: 7% off on average (our mark is 10%), and 3 are too large in size; the changes between them are 71% off (mark 50%), and 24 of 27 go the right way. This missed our marks. A search with twice the effort, from another seed, found a lower form, by over 0.02 J/m², in 3 of 34 films with an ending or moved ions that keep their phase. The largest gain was 0.09 J/m², or 8% of their mean surface energy. The records give the forms so found, but a film with no such start may have missed as much. One-shot gaps are wider than self-consistent ones by 10% in TiO2, 32% in CeO2, and within 5% of them in our other compounds that had both."}], "members": [{"member": "bare", "note": "Its faces have over 11 μC/cm² of uncancelled charge.", "r²SCAN+rVV10": 1.38, "one-shot HSE06": 2.55}, {"member": "4 × (H2O taken up) on each face", "note": "Its faces have over 11 μC/cm² of uncancelled charge. Some of its molecules are on no cation, and its levels depend on how those are turned, so they aren't compared."}, {"member": "4 × (O replaced by 2 F) on each face", "note": "Its faces have over 11 μC/cm² of uncancelled charge.", "r²SCAN+rVV10": 2.77, "one-shot HSE06": 4.06}], "agreement": {"margin": 0.05, "one-shot HSE06 against r²SCAN+rVV10": {"on_each_member's_sign": {"agree": 2, "disagree": 0}, "on_each_pair's_order": {"agree": 1, "disagree": 0}, "mean_difference": 1.23, "mean_absolute_difference_as_percent_of_the_mean_size": 59.3, "mean_absolute_difference_in_changes_between_members_as_percent_of_their_mean_size": 8.6}}}, {"quantity": "the vacuum's level beside the polarisation's negative face, over that beside its positive one, in eV", "methods_and_checks": [{"for": ["bare"], "about": "Single points, in VASP unless another code is named, on r²SCAN+rVV10 structures that the learned potential PET-MAD searched, at 0 K with static nuclei. One-shot HSE06 is HSE06's energy and levels on r²SCAN+rVV10's orbitals, without self-consistency. It hasn't been checked against measurements. A search with twice the effort, from another seed, found a lower form, by over 0.02 J/m², in 0 of 40 bare films that keep their phase. The largest gain was 0.00 J/m², or 0% of their mean surface energy. The records give the forms so found, but a film with no such start may have missed as much."}, {"for": ["4 × (O replaced by 2 F) on each face"], "about": "Single points, in VASP unless another code is named, on r²SCAN+rVV10 structures that the learned potential PET-MAD searched, at 0 K with static nuclei. One-shot HSE06 is HSE06's energy and levels on r²SCAN+rVV10's orbitals, without self-consistency. It hasn't been checked against measurements. A search with twice the effort, from another seed, found a lower form, by over 0.02 J/m², in 3 of 34 films with an ending or moved ions that keep their phase. The largest gain was 0.09 J/m², or 8% of their mean surface energy. The records give the forms so found, but a film with no such start may have missed as much."}], "members": [{"member": "bare", "note": "Its faces have over 11 μC/cm² of uncancelled charge.", "r²SCAN+rVV10": 3.68, "r²SCAN": 3.68, "PBEsol": 3.34, "LDA": 3.32}, {"member": "4 × (O replaced by 2 F) on each face", "note": "Its faces have over 11 μC/cm² of uncancelled charge.", "r²SCAN+rVV10": 1.93, "r²SCAN": 1.93, "PBEsol": 1.75, "LDA": 1.73}], "agreement": {"margin": 0.05, "all methods": {"on_each_member's_sign": {"agree": 2, "disagree": 0}, "on_each_pair's_order": {"agree": 1, "disagree": 0}}, "r²SCAN against r²SCAN+rVV10": {"on_each_member's_sign": {"agree": 2, "disagree": 0}, "on_each_pair's_order": {"agree": 1, "disagree": 0}, "mean_difference": 0.0, "mean_absolute_difference_as_percent_of_the_mean_size": 0.0, "mean_absolute_difference_in_changes_between_members_as_percent_of_their_mean_size": 0.0}, "PBEsol against r²SCAN+rVV10": {"on_each_member's_sign": {"agree": 2, "disagree": 0}, "on_each_pair's_order": {"agree": 1, "disagree": 0}, "mean_difference": -0.26, "mean_absolute_difference_as_percent_of_the_mean_size": 9.3, "mean_absolute_difference_in_changes_between_members_as_percent_of_their_mean_size": 9.1}, "LDA against r²SCAN+rVV10": {"on_each_member's_sign": {"agree": 2, "disagree": 0}, "on_each_pair's_order": {"agree": 1, "disagree": 0}, "mean_difference": -0.28, "mean_absolute_difference_as_percent_of_the_mean_size": 10.0, "mean_absolute_difference_in_changes_between_members_as_percent_of_their_mean_size": 9.1}}}, {"quantity": "the polar shift in the film's middle, as a percentage of the crystal's", "methods_and_checks": [{"for": ["bare"], "about": "Single points, in VASP unless another code is named, on r²SCAN+rVV10 structures that the learned potential PET-MAD searched, at 0 K with static nuclei. One-shot HSE06 is HSE06's energy and levels on r²SCAN+rVV10's orbitals, without self-consistency. It hasn't been checked against measurements. A search with twice the effort, from another seed, found a lower form, by over 0.02 J/m², in 0 of 40 bare films that keep their phase. The largest gain was 0.00 J/m², or 0% of their mean surface energy. The records give the forms so found, but a film with no such start may have missed as much."}, {"for": ["4 × (H2O taken up) on each face"], "about": "Single points, in VASP unless another code is named, on r²SCAN+rVV10 structures that the learned potential PET-MAD searched, at 0 K with static nuclei. One-shot HSE06 is HSE06's energy and levels on r²SCAN+rVV10's orbitals, without self-consistency. It hasn't been checked against measurements. A search with twice the effort, from another seed, found a lower form, by over 0.02 J/m², in 3 of 34 films with an ending or moved ions that keep their phase. The largest gain was 0.09 J/m², or 8% of their mean surface energy. The records give the forms so found, but a film with no such start may have missed as much. With hydrogen on the faces, the levels depend on which of several nearly tied arrangements is lowest. In 33 of our first 94 watered films with several forms, those within 0.1 eV of each other differed by over 0.5 eV in the vacuum's step, and by up to 1.9 eV, or 30% of an ionisation energy."}, {"for": ["4 × (O replaced by 2 F) on each face"], "about": "Single points, in VASP unless another code is named, on r²SCAN+rVV10 structures that the learned potential PET-MAD searched, at 0 K with static nuclei. One-shot HSE06 is HSE06's energy and levels on r²SCAN+rVV10's orbitals, without self-consistency. It hasn't been checked against measurements. A search with twice the effort, from another seed, found a lower form, by over 0.02 J/m², in 3 of 34 films with an ending or moved ions that keep their phase. The largest gain was 0.09 J/m², or 8% of their mean surface energy. The records give the forms so found, but a film with no such start may have missed as much."}], "members": [{"member": "bare", "note": "Its faces have over 11 μC/cm² of uncancelled charge.", "r²SCAN+rVV10": 74.0}, {"member": "4 × (H2O taken up) on each face", "note": "Its faces have over 11 μC/cm² of uncancelled charge. Some of its molecules are on no cation, and its levels depend on how those are turned, so they aren't compared.", "r²SCAN+rVV10": 74.0}, {"member": "4 × (O replaced by 2 F) on each face", "note": "Its faces have over 11 μC/cm² of uncancelled charge.", "r²SCAN+rVV10": 76.0}]}]}